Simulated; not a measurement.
{"formula": "RhSbS", "space_group": "Pca2_1", "property": "band gap under pressure", "method": {"name": "r²SCAN, from cells of slightly less and more volume with the shape and atoms relaxed, at 0 K", "program": "dft", "known_error": "In our tests of r²SCAN on nine mostly stiff crystals without moments, the gap's dE/d ln V was on average 1.0 eV from the measured one and its dE/dP 7 meV per GPa, though a soft crystal's error per GPa can be many times that."}, "notes": ["The slopes leave out spin–orbit coupling, which can change them."], "caution": "Some of these results are doubtful; see the notes after them.", "structure": {"cell": {"a": 6.078, "b": 6.065, "c": 6.073}, "sites": [["Rh", "4a", 0.0073, 0.2353, 0], ["Sb", "4a", 0.1169, 0.6349, 0.1149], ["S", "4a", 0.1198, 0.1276, 0.3791]], "relaxed_in": "r²SCAN", "starting_structure": "a calculated one from the Alexandria database"}, "values": {"gap_slope_with_pressure_meV_per_GPa": -0.7, "gap_slope_with_log_volume_eV": 0.09, "least_direct_gap_slope_with_log_volume_eV": -0.19, "hydrostatic_bulk_modulus_GPa": 132}, "ground_state": {"method": "r²SCAN", "program": "dft", "energy_above_hull_meV_per_atom": 0, "band_gap_eV": 1.07, "band_gap_with_spin_orbit_eV": 1.04, "magnetic_order": "none"}, "notes_on_the_results": {"notes": ["With 2% less and more volume (steps of 0.02 in ln V), and the shape and atoms relaxed, the pressure changes by +2.77 and −2.50 GPa, which is a bulk modulus of 132 GPa. Each 1% of volume changes a by 0.34%, b by 0.33% and c by 0.34%.", "The r²SCAN gap changes by −4 meV when squeezed and by 0 meV when stretched, so dE/d ln V is 0.09 eV and dE/dP is −0.7 meV per GPa. The two sides differ, so that slope is rough.", "The least direct gap changes by +4 meV when squeezed and by −4 meV when stretched, so its dE/d ln V is −0.19 eV and its dE/dP is 1.4 meV per GPa.", "A slope of under 1 eV in the volume is within the method's error, so even its sign is unsure.", "The remaining notes are on the crystal's structure and ground state.", "Without spin–orbit coupling, a narrow gap in r²SCAN of a compound of Sb, Te, Hg or Tl can be too wide as well as too narrow."]}, "run_times": {"this_property": ["r²SCAN relaxation in a fixed cell, 6 runs (12 atoms, 200 k-points): from 11 s (1 step) to 23 s (4 steps) on 16 vCPUs (AMD EPYC), summing to 1.7 min.", "r²SCAN single point with band energies, 3 runs (12 atoms, bands at 45 k-points): from 24 s (36 k-points) to 26 s (54 k-points) on 4 vCPUs (AMD EPYC), summing to 76 s.", "Together these used 32 vCPU-minutes."]}}